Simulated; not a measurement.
{"formula": "CuBeGaSe3", "space_group": "Cm", "property": "point defect", "of": {"defect": "Mg on Cu's site"}, "method": {"name": "HSE06 supercell at one k-point, with the atoms held where r²SCAN left them after a search in PBEsol, and corrected for its size", "program": "VASP 6.6.1, with our DFT code for the band gap and the permittivities, and pydefect 0.10.1 for the correction"}, "notes": ["Charges from +1 to −1 were calculated, in a supercell of 54 atoms whose images lie 11.5 Å apart. There, at one mean-value k-point, away from Γ, VASP relaxed eleven defect structures with PBEsol, and then, with r²SCAN, the best at each charge that the defect held. A relaxation stops, often at its first step in the second functional, once it is predicted to gain under 4 meV more in the first or 8 meV in the second, and that gain is counted. One that runs out of steps may have up to 50 meV left. The size correction (after Kumagai and Oba) uses a static permittivity of 9.7 to 10.3 by axis.", "This Mg has its usual valence at a charge of +1, so at −1 the last electrons may be trapped on the host's atoms beside it, or lie in its own 3s shell. Only the nearest neighbours are listed, so longer bonds may be left out.", "The remaining notes are on the crystal's structure and ground state.", "r²SCAN puts Cu's and Ag's filled d levels too high, so such a compound's gap is typically 0.6 to 1.1 eV too narrow, and can close."], "caution": "Some of these results are doubtful; see the notes after them.", "values": {"host_band_gap_eV": 1.79, "stable_charges": [1, -1], "further_charges_may_be_stable": true, "transition_levels": [{"charges": "+1/-1", "above_valence_band_eV": 1.68, "below_conduction_band_eV": 0.11}]}, "structure": {"cell": {"a": 12.736, "b": 3.841, "c": 5.482, "beta": 115.42}, "sites": [["Cu", "2a", 0, 0, 0], ["Be", "2a", 0.3395, 0, 0.3417], ["Ga", "2a", 0.6694, 0, 0.6829], ["Se", "2a", 0.1771, 0, 0.4139], ["Se", "2a", 0.4933, 0, 0.7338], ["Se", "2a", 0.8373, 0, 0.1153]], "relaxed_in": "r²SCAN", "starting_structure": "a calculated one, made by putting other elements into a structure from the Materials Project or the Crystallography Open Database and relaxing it with the learned potential PET-OMat"}, "ground_state": {"method": "r²SCAN", "program": "our DFT code", "energy_above_hull_meV_per_atom": 27, "magnetic_order": "none"}, "notes_on_the_results": {"notes": ["VASP then ran HSE06 on three of the defect's structures and on the perfect cell, with the atoms held. Those are the states that were stable in r²SCAN or might become so, and the hybrid hasn't tested any other charge. The valence-band top is the perfect cell's highest level, moved by r²SCAN's step from its k-point to the true top, and the gap of 1.8 eV is HSE06's by our DFT code.", "As the Fermi level rises through the gap, the defect's charge goes from +1 to −1. (+1/−1) lies 1.68 eV above the valence-band top and 0.11 eV below the conduction-band bottom. It takes more than one electron at once, but there the charge 0 lies 0.09 eV higher by a hydrogen-like estimate, so near that a negative U isn't shown.", "Counting from the valence-band top, the study from r²SCAN's energies, in the same gap, has (+1/−1) at 1.59 eV.", "At a charge of +1, it has 4 Se at 2.47 to 2.53 Å, where Cu had 4 Se at 2.39 to 2.42 Å. At a charge of −1, it has 4 Se at 2.49 to 2.60 Å, where Cu had 4 Se at 2.39 to 2.42 Å, and 2 Ga atoms have moved 0.8 Å towards the defect's site.", "At a charge of −1 the extra electrons spread widely from each of the search's usual starting structures that settled in PBEsol, whose conduction band lies too low. So four distorted starting structures were relaxed again at a k-point where that band lies 0.42 eV higher. The lowest structure that kept those electrons localised was relaxed in r²SCAN at the usual k-point, and kept them there too.", "The level (+1/−1) lies so near the conduction-band bottom that the charge −1 may not be stable."], "on_the_method": {"known_error": "Twenty donors' levels were 0.13 eV from measured ones on average, but the eight deeper than 0.1 eV were 0.3 off and the worst 1.2."}}, "run_times": {"this_property": ["Our DFT code, r²SCAN single point (6 atoms, 72 k-points): 5 s on 4 vCPUs (AMD EPYC 9R45).", "Our DFT code, HSE06 single point with band energies (6 atoms, 135 k-points, bands at 4 k-points): 91 s on 16 vCPUs (AMD EPYC).", "Our DFT code, r²SCAN single point with band energies (6 atoms, 144 k-points, bands at 4 k-points): 9 s on 4 vCPUs (AMD EPYC).", "Our DFT code, r²SCAN DFPT Γ-point phonons, permittivity and Born charges with their ground state (6 atoms, 192 k-points, 1,296-point k-mesh for the density and further k-points of its own for the field's response): 2.0 min on 16 vCPUs (AMD EPYC).", "pydefect, finite-size charge corrections, 21 runs: 2 s each on 4 vCPUs, summing to 42 s.", "Its runs, timed or not, include those on the perfect crystal, and the semilocal search for the defect's structures."]}}